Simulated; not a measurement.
{"formula": "PtSO4", "space_group": "C2/c", "property": "spin–orbit splittings at the band edges", "method": {"name": "r²SCAN with spin–orbit coupling", "program": "dft", "known_error": "In our tests on 11 semiconductors with no atom heavier than tellurium, r²SCAN's split-off energies were typically 5% under the measured ones (in Carrier and Wei, arXiv:cond-mat/0403409), while its gaps are usually too narrow, and its spin splittings have had only one test against measurement (Sakano et al., arXiv:1205.3005)."}, "notes": ["The bands, and so the gap, were made self-consistent with spin–orbit coupling, with no atom moved.", "The crystal has an inversion, which with time reversal keeps every level twofold, so no band's spins are split.", "Coordinates of k are in the reciprocal axes of the conventional cell.", "The remaining notes are on the crystal's structure and ground state.", "In our tests on compounds of Rh, Ir, Pd, Pt or Au with oxygen or a halogen, the gap in r²SCAN was typically 30 to 50% narrower than HSE06's, which may itself be too wide.", "With spin–orbit coupling a gap in r²SCAN is usually too narrow, so it needn't be nearer the real one than the gap without."], "caution": "The crystal's structure or ground state is in some doubt; see the notes after the results.", "structure": {"cell": {"a": 6.806, "b": 7.09, "c": 7.468, "beta": 107.97}, "sites": [["Pt", "4c", 0.25, 0.25, 0], ["S", "4e", 0, 0.073, 0.25], ["O", "8f", 0.0041, 0.1915, 0.0873], ["O", "8f", 0.1921, 0.0419, 0.8054]], "relaxed_in": "r²SCAN", "starting_structure": "a calculated one, made by putting other elements into a structure from the Materials Project or the Crystallography Open Database and relaxing it with the learned potential PET-OMat"}, "values": {"r²SCAN_gap_without_the_coupling_eV": 2.24, "r²SCAN_gap_with_the_coupling_eV": 2.09, "valence_top_at": "zone-boundary point k = (0, 1, 0)", "conduction_bottom_at": "zone-boundary point k = (0, 1, 0)", "valence_spin_splitting_meV": 0, "valence_spin_splitting_coefficient_α_eV_Å": 0, "conduction_spin_splitting_meV": 0, "conduction_spin_splitting_coefficient_α_eV_Å": 0}, "ground_state": {"method": "r²SCAN", "program": "dft", "energy_above_hull_meV_per_atom": 25, "magnetic_order": "none"}, "notes_on_the_results": {"notes": ["Without the coupling, neither edge is a threefold level that lies clear of the other bands, so no split-off energy is given.", "The remaining notes are on the crystal's structure and ground state.", "The crystal lies 25 meV per atom above another structure of this formula, one from OQMD in space group P4_2/m."]}, "run_times": {"this_property": ["r²SCAN+SOC single point with band energies (12 atoms, 60 k-points, with a search for the band edges over many further k-points): 14 s on 16 vCPUs (AMD EPYC)."]}}